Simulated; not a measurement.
{"formula": "C16H13NO3", "space_group": "P-1", "property": "spin–orbit splittings at the band edges", "method": {"name": "r²SCAN with spin–orbit coupling", "program": "dft", "known_error": "In our tests on 11 semiconductors with no atom heavier than tellurium, r²SCAN's split-off energies were typically 5% under the measured ones (in Carrier and Wei, arXiv:cond-mat/0403409), while its gaps are usually too narrow, and its spin splittings have had only one test against measurement (Sakano et al., arXiv:1205.3005)."}, "notes": ["The bands, and so the gap, were made self-consistent with spin–orbit coupling, with no atom moved.", "The crystal has an inversion, which with time reversal keeps every level twofold, so no band's spins are split.", "Coordinates of k are in the reciprocal axes of the conventional cell."], "caution": "The crystal's structure or ground state is in some doubt; see the notes after the results.", "structure": {"cell": {"a": 6.941, "b": 7.533, "c": 11.549, "alpha": 82.52, "beta": 79.81, "gamma": 86.8}, "sites": [["C", "2i", 0.0095, 0.0298, 0.2319], ["C", "2i", 0.0127, 0.0748, 0.6553], ["C", "2i", 0.0562, 0.2246, 0.0103], ["C", "2i", 0.0656, 0.3259, 0.8956], ["C", "2i", 0.0922, 0.4959, 0.257], ["C", "2i", 0.1054, 0.598, 0.14], ["C", "2i", 0.13, 0.7947, 0.9122], ["C", "2i", 0.1459, 0.8387, 0.3852], ["C", "2i", 0.2025, 0.0452, 0.1621], ["C", "2i", 0.2211, 0.1446, 0.0501], ["C", "2i", 0.2627, 0.325, 0.3962], ["C", "2i", 0.2874, 0.6185, 0.0613], ["C", "2i", 0.2999, 0.7105, 0.951], ["C", "2i", 0.3353, 0.8534, 0.3155], ["C", "2i", 0.3634, 0.9556, 0.2075], ["C", "2i", 0.4727, 0.2783, 0.4077], ["H", "2i", 0.1274, 0.7581, 0.4713], ["H", "2i", 0.1592, 0.0835, 0.6038], ["H", "2i", 0.1795, 0.206, 0.3963], ["H", "2i", 0.1867, 0.4015, 0.4659], ["H", "2i", 0.2163, 0.4201, 0.7533], ["H", "2i", 0.3637, 0.1592, -0.0056], ["H", "2i", 0.4177, 0.5592, 0.0922], ["H", "2i", 0.4374, 0.7224, 0.8899], ["H", "2i", 0.4592, 0.7819, 0.347], ["H", "2i", 0.477, 0.1799, 0.4855], ["H", "2i", 0.4495, 0.6043, 0.5817], ["H", "2i", 0.4481, 0.781, 0.6691], ["H", "2i", 0.5096, 0.9682, 0.1562], ["O", "2i", 0.0635, 0.5314, 0.6736], ["O", "2i", 0.2404, 0.3429, 0.8268], ["O", "2i", 0.2645, 0.4331, 0.2826], ["N", "2i", 0.1504, 0.8904, 0.8051]], "relaxed_in": "r²SCAN+rVV10", "starting_structure": "a measured one from the Crystallography Open Database"}, "values": {"r²SCAN_gap_without_the_coupling_eV": 1.96, "r²SCAN_gap_with_the_coupling_eV": 1.96, "valence_top_at": "zone-boundary point k = (0, 0.5, 0.5)", "conduction_bottom_at": "zone-boundary point k = (0, 0.5, 0)", "valence_spin_splitting_meV": 0, "valence_spin_splitting_coefficient_α_eV_Å": 0, "conduction_spin_splitting_meV": 0, "conduction_spin_splitting_coefficient_α_eV_Å": 0}, "ground_state": {"method": "r²SCAN+rVV10", "program": "dft", "energy_above_hull_meV_per_atom": 181, "magnetic_order": "none"}, "notes_on_the_results": {"notes": ["Without the coupling, neither edge is a threefold level that lies clear of the other bands, so no split-off energy is given.", "The remaining notes are on the crystal's structure and ground state.", "Its volume ends 8% smaller than in the measured structure from which it began. The calculation leaves out thermal and zero-point expansion.", "In our tests on crystals of molecules, so narrow a gap in r²SCAN+rVV10 was typically 25 to 40% narrower than HSE06's, which may itself be too narrow."]}, "run_times": {"this_property": ["r²SCAN single point, 2 runs (66 atoms): 22 s (18 k-points) and 46 s (80 k-points) on 16 vCPUs (Intel Xeon).", "r²SCAN single point with band energies, 3 runs (66 atoms, 18 k-points): from 10 s (bands at 15 k-points) to 32 s (bands at 66 k-points) on 16 vCPUs, summing to 65 s.", "r²SCAN+SOC single point with band energies (66 atoms, 18 k-points, with a search for the band edges over many further k-points): 18 s on 16 vCPUs (AMD EPYC).", "Together these used 40 vCPU-minutes."]}}